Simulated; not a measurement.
{"formula": "Ni2CuAuN", "space_group": "P4/mmm", "property": "orbital make-up of the electronic states", "method": {"name": "r²SCAN, with Löwdin's projections of the states", "program": "our DFT code", "known_error": "In our tests on 61 crystals, our DFT code and VASP agreed within 0.05 eV on a centre and 1 point on a share nine times in ten, but another choice of orbitals often changes a share by 10 to 60% of itself, and typically moves a centre by 0.1 eV, or by 0.3 for an early metal's d and 0.7 for a metal's p."}, "notes": ["Our DFT code projects the states on free atoms' orbitals, made orthogonal by Löwdin's method, and our own script averages over energy, so counts and shares are approximate.", "A shell's centre is the mean energy of the middle 80% of its filled states, over all its element's atoms, and its marks are the means around their 10% and 90% points. Its count includes its share of the bonds, so a formally empty shell has one too.", "What a shell has below the lowest energy that is counted, as in the 2s bands of N, O and F, is left out, so its count can be short.", "Energies are from the Fermi level, and states are counted down to −12 eV. A shell may have gaps between its marks, so its centre is a mean and needn't be a level. Weight in a distant band can pull a mark far out, and the centre too.", "Densities of states are of both spins, and are converged to about 5%, except beside narrow peaks and in dips. Those at the Fermi level are averaged over about 0.1 eV, so beside a steep edge they take in its tail.", "The rest of the states lies in shells that aren't named, such as most elements' outer s, or in no orbital, as between the atoms. Most metals' empty p shells aren't projected on, so their neighbours' counts and shares take in part of that weight.", "These states are calculated without spin–orbit coupling, which would split Au 5d."], "values": {"filled_shells": {"Ni 3d": {"electrons_per_atom": 8.8, "centre_eV": -1.65, "lower_mark_eV": -4.5, "upper_mark_eV": -0.5}, "Cu 3d": {"electrons_per_atom": 9.6, "centre_eV": -3.12, "lower_mark_eV": -5.4, "upper_mark_eV": -1.7}, "Au 5d": {"electrons_per_atom": 9.8, "centre_eV": -4.6, "lower_mark_eV": -5.8, "upper_mark_eV": -2.1}, "N 2p": {"electrons_per_atom": 4.4, "centre_eV": -6.18, "lower_mark_eV": -8.0, "upper_mark_eV": -1.9}}, "states_at_the_fermi_level_per_eV_per_atom": 0.49, "mean_states_per_eV_per_atom_in_ranges_from_the_fermi_level": {"−1.5 to 0 eV": 1.49, "−0.3 to 0 eV": 0.62, "0 to 0.3 eV": 0.35, "0 to 1.5 eV": 0.28}, "shares_at_the_fermi_level_percent": {"Ni 3d": 70, "N 2p": 15, "Cu 3d": 3, "Au 5d": 2, "the rest": 10}, "states_at_the_fermi_level_per_eV_per_atom_of_its_element": {"Ni 3d": 0.86, "Cu 3d": 0.073, "Au 5d": 0.049, "N 2p": 0.37}}, "structure": {"cell": {"a": 3.774, "c": 3.935}, "sites": [["Ni", "2e", 0, 0.5, 0.5], ["Cu", "1a", 0, 0, 0], ["Au", "1c", 0.5, 0.5, 0], ["N", "1b", 0, 0, 0.5]], "relaxed_in": "r²SCAN", "starting_structure": "a calculated one from the Alexandria database"}, "ground_state": {"method": "r²SCAN", "program": "our DFT code", "energy_above_hull_meV_per_atom": 18, "magnetic_order": "none"}, "notes_on_the_results": {"notes": ["Within 1.5 eV of the Fermi level the density of states, per eV and atom and averaged over about 0.1 eV, is highest (2.21) at −1.30 eV. It stays above half of that from −2.18 to −0.38 eV, which reaches beyond those 1.5 eV. Within 1.5 eV of the Fermi level it is lowest (0.16) at +0.90 eV."]}, "run_times": {"this_property": ["Our DFT code, r²SCAN single point with density of states (5 atoms, 900 k-points, 17×17×17 k-mesh for the density of states): 42 s on 4 vCPUs (Intel Xeon)."]}}